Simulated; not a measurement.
{"subject": "Segregation of Mo to the coincidence interface of Rh(111) with Ta-terminated WC-type TaN(0001)", "series": ["Guests at the coincidence interface of Rh(111) with Ta-terminated WC-type TaN(0001), in which the guest changes", "Mo at the interfaces of Rh (fcc), in which the other material or the faces that meet changes"], "method": "Plane-wave PAW r²SCAN, at a cutoff of 510 eV, with no spin–orbit coupling, zero-point energy or entropy. The periodic cell has 187 sites and one guest for every 1.00 nm² of the interface, 10.7 Å from its images. Its size is fixed, and its second interface, whose atoms are held, is 13.3 Å away across the Rh. The learned potential PET-MAD proposed forms at the interface from 27 starts. r²SCAN relaxed 7 of those forms, mostly the likeliest to be lowest. The perfect crystal, in a cell of 108 sites, was searched likewise. The starts had the guest both on sites and in holes, and an atom that it replaces goes to the perfect crystal. A guest beside a vacancy wasn't tried, and a large one may lie lower there. Nor was it tried on the sites of the TaN or inside that, where it may lie lower. Relaxations ran to 0.015 eV/Å, looser than the program's default, on 4 k-points with a Gaussian smearing of 0.25 eV. Each energy is a single point on 25 k-points, at a smearing of 0.15 eV, with a search for lower electronic states, extrapolated to no smearing. In those the program solves a few k-points and interpolates to the rest, which isn't its default, and the search's trials take a coarser mesh. The other cells' meshes are about as dense. The other methods are such single points on r²SCAN's lowest structures, scaled to their own volume of Rh: PBEsol (480 eV, lengths × 0.9943) and RPBE (480 eV, lengths × 1.0142). Neighbours are an element's atoms up to 1.25 times as far as its nearest. A segregation energy is a form's energy less that of the guest's lowest form in the perfect crystal, so a negative one means that the interface binds it. Whether the guest would dissolve or precipitate isn't tested.", "known_errors": "In our tests on 6 cases at interfaces, twice the area moved the lowest segregation energy by 0.04 eV on average (8% of the mean size, and at most 0.11 eV), and the change in the work of separation by 0.07 eV on average (8% of the mean size, and at most 0.18 eV). Harder searches on other potentials found a form over 0.05 eV lower, in the bulk or at the interface, in none of 20 random cases, and on the faces in 4 of 20. None of those tests had a compound wire or SiO2. ", "lab_check": "Too few measurements could be compared to pass or fail our segregation energies at interfaces. Against the only one, a loosely measured enthalpy at Al's interface with Al₂O₃, r²SCAN bound the guest too weakly, by 57% of the measured size.", "clean_interface": {"method": "r²SCAN", "surface_cells_of_wire_and_partner": [16, 13], "angle_between_their_shortest_lattice_vectors_deg": 13.9, "wire_strain_percent": 0, "partner_principal_strains_percent": [1.5, 1.5], "wire_thickness_A": 13.3, "partner_thickness_A": 10.9, "wire_atoms_in_a_full_layer": 16, "wire_atoms_added_at_the_interface": 0, "wires_outer_layers": [{"atoms": 16, "spacing_from_the_partners_first_layer_A": 2.23}], "pairs_across_the_interface": {"Rh-N": {"shortest_A": 3.6}, "Rh-Ta": {"shortest_A": 2.46, "within_3.74_A": {"pairs_per_nm2": 54.0, "mean_A": 2.97}}}, "work_of_separation_J_m2": 5.8, "work_of_parting_one_layer_within_the_wire_J_m2": 3.48, "found_by": "learned potentials' searches over translations and the number of the wire's atoms, with the lowest forms relaxed in r²SCAN. The orientation and termination were chosen, and the interface was kept sharp."}, "in_the_perfect_crystal": [{"form": "in place of Rh", "r²SCAN": {"site_without_the_guest": {"neighbours": "12 Rh at a mean 2.69 Å", "Voronoi_volume_A3": 13.7}, "guest_to_neighbours_A": {"Rh": [2.67, 2.67, 2.67, 2.67, 2.67, 2.67, 2.67, 2.67, 2.67, 2.67, 2.67, 2.67]}, "guest_Voronoi_volume_A3": 13.5, "largest_move_of_the_host_A": 0.03, "guest_Bader_charge_e": 1.08}}], "at_the_interface": [{"form": "in place of Rh, 3.4 Å from the plane", "such_places_per_nm2": 1.0, "r²SCAN": {"site_without_the_guest": {"neighbours": "12 Rh at a mean 2.70 Å", "Voronoi_volume_A3": 13.9}, "guest_to_neighbours_A": {"Rh": [2.65, 2.65, 2.65, 2.66, 2.66, 2.66, 2.67, 2.67, 2.67, 2.75, 2.75, 2.75]}, "guest_Voronoi_volume_A3": 13.6, "largest_move_of_the_host_A": 0.03, "guest_Bader_charge_e": 1.05, "segregation_energy_eV": 0.19}}, {"form": "in place of Rh, 3.4 Å from the plane", "such_places_per_nm2": 3.0, "r²SCAN": {"site_without_the_guest": {"neighbours": "12 Rh at a mean 2.70 Å", "Voronoi_volume_A3": 13.9}, "guest_to_neighbours_A": {"Rh": [2.63, 2.64, 2.65, 2.65, 2.65, 2.66, 2.68, 2.69, 2.7, 2.72, 2.73, 2.83]}, "guest_Voronoi_volume_A3": 13.7, "largest_move_of_the_host_A": 0.04, "guest_Bader_charge_e": 1.04, "segregation_energy_eV": 0.22}}, {"form": "in place of Rh, 3.3 Å from the plane", "such_places_per_nm2": 3.0, "r²SCAN": {"site_without_the_guest": {"neighbours": "12 Rh at a mean 2.71 Å", "Voronoi_volume_A3": 14.1}, "guest_to_neighbours_A": {"Rh": [2.62, 2.64, 2.66, 2.67, 2.67, 2.68, 2.68, 2.68, 2.72, 2.73, 2.76, 2.83]}, "guest_Voronoi_volume_A3": 13.8, "largest_move_of_the_host_A": 0.04, "guest_Bader_charge_e": 1.04, "segregation_energy_eV": 0.25}}, {"form": "in place of Rh, 3.4 Å from the plane", "such_places_per_nm2": 3.0, "r²SCAN": {"site_without_the_guest": {"neighbours": "12 Rh at a mean 2.71 Å", "Voronoi_volume_A3": 14.0}, "guest_to_neighbours_A": {"Rh": [2.61, 2.63, 2.64, 2.65, 2.66, 2.66, 2.67, 2.67, 2.71, 2.71, 2.79, 2.86]}, "guest_Voronoi_volume_A3": 13.7, "largest_move_of_the_host_A": 0.03, "guest_Bader_charge_e": 1.05, "segregation_energy_eV": 0.27}}, {"form": "in place of Rh, 3.4 Å from the plane", "such_places_per_nm2": 3.0, "r²SCAN": {"site_without_the_guest": {"neighbours": "12 Rh at a mean 2.71 Å", "Voronoi_volume_A3": 14.0}, "guest_to_neighbours_A": {"Rh": [2.62, 2.64, 2.65, 2.66, 2.66, 2.66, 2.68, 2.68, 2.72, 2.74, 2.75, 2.79]}, "guest_Voronoi_volume_A3": 13.7, "largest_move_of_the_host_A": 0.05, "guest_Bader_charge_e": 1.05, "segregation_energy_eV": 0.29}}, {"form": "in place of Rh, 3.4 Å from the plane (the tightest site)", "such_places_per_nm2": 3.0, "r²SCAN": {"site_without_the_guest": {"neighbours": "12 Rh at a mean 2.69 Å", "Voronoi_volume_A3": 13.7}, "guest_to_neighbours_A": {"Rh": [2.6, 2.64, 2.64, 2.65, 2.65, 2.65, 2.67, 2.69, 2.7, 2.7, 2.73, 2.76]}, "guest_Voronoi_volume_A3": 13.5, "largest_move_of_the_host_A": 0.04, "guest_Bader_charge_e": 1.05, "segregation_energy_eV": 0.31}}, {"form": "in place of Rh, 1.1 Å from the plane (the roomiest site)", "such_places_per_nm2": 3.0, "r²SCAN": {"site_without_the_guest": {"neighbours": "2 Ta at a mean 2.77 Å and 9 Rh at a mean 2.71 Å", "Voronoi_volume_A3": 14.5}, "guest_to_neighbours_A": {"Rh": [2.54, 2.57, 2.59, 2.63, 2.64, 2.64, 2.71, 2.72, 2.85], "Ta": [2.67, 3.21, 3.24]}, "guest_Voronoi_volume_A3": 14.2, "largest_move_of_the_host_A": 0.17, "guest_Bader_charge_e": 0.75, "segregation_energy_eV": 1.01}}], "lowest_form": {"segregation_energy_eV": {"r²SCAN": 0.19, "PBEsol": 0.15, "RPBE": 0.17}, "agreement": "The methods agree on the sign. In r²SCAN, PBEsol and RPBE the guest prefers the bulk. They span 0.04 eV, or 21% of the largest."}, "cohesion": {"method": "The cell is parted between its two materials by 13 Å of vacuum, with a dipole correction, and relaxed. The change in the work of separation is the guest's energy on the faces less that in its lowest form at the interface (Rice and Wang's measure), so a positive one strengthens it and a negative one embrittles it. This is ideal brittle parting, with no plasticity, and it matters only as far as the guest gathers there. r²SCAN relaxed 3 of the potential's forms on the faces. The two materials stay joined at the cell's second interface.", "lab_check": "This sort missed its lab check, of the sign of a guest's effect on adhesion. With the guest in the lowest form that counted on either face, r²SCAN (in some cases r²SCAN+rVV10) had the right sign in 12 of 13 cases where it lowers a measured adhesion, and in 6 of 11 where it raises one (3 of 11 before we found values on oxides' faces unsound, and stopped counting them). With the guest kept on the wire's face those were 9 of 13 and 9 of 11. Most of the measurements are loose, and a bare face can be far more reactive than a real one.", "doubts": ["Some of these results are doubtful; see the notes after them."], "with_the_guest_on_the_face_of_the_wire": {"form": "in place of Rh, 2.1 Å beneath the outermost plane of the face of Rh", "r²SCAN": {"site_without_the_guest": {"neighbours": "12 Rh at a mean 2.68 Å", "Voronoi_volume_A3": 13.6}, "guest_to_neighbours_A": {"Rh": [2.59, 2.59, 2.6, 2.66, 2.66, 2.66, 2.66, 2.66, 2.66, 2.73, 2.73, 2.73]}, "guest_Voronoi_volume_A3": 13.3, "largest_move_of_the_host_A": 0.03, "guest_Bader_charge_e": 1.13, "change_in_work_function_eV": -0.04, "segregation_energy_eV": -0.29}, "change_in_work_of_separation_eV_per_guest": {"r²SCAN": -0.49, "PBEsol": -0.42, "RPBE": -0.44}}, "with_the_guest_on_the_face_of_the_other_material": {"form": "added, 1.9 Å beyond the outermost plane of the face of TaN", "r²SCAN": {"guest_to_neighbours_A": {"Ta": [2.57, 2.57, 2.57]}, "largest_move_of_the_host_A": 0.05, "guest_Bader_charge_e": -0.54, "change_in_work_function_eV": -0.58}}, "notes_on_the_results": {"doubts": ["In r²SCAN, on the faces, the cell without the guest is magnetic, which may be an artefact.", "The clean Rh parts more easily within itself, so this isn't where the joint would break, and its own atoms may also gain by staying on the other face."]}}, "structure": {"about": "The lowest form at the interface, relaxed in r²SCAN, in Å, from the guest outwards. The interface is normal to z.", "cell": [[10.749, 0.0, 0.0], [-5.375, 9.309, 0.0], [-5.375, 3.103, 24.189]], "atoms": "Mo 0.00 0.00 0.00; Rh 2.65 0.05 0.01; Rh -1.28 -2.31 0.01; Rh -1.36 2.27 0.01; Rh 1.32 0.78 -2.17; Rh 0.01 -1.54 -2.17; Rh -1.34 0.76 -2.17; Rh 1.29 2.33 -0.01; Rh -2.67 -0.04 -0.01; Rh 1.37 -2.29 -0.01; Rh -1.32 -0.81 2.28; Rh 1.36 -0.74 2.28; Rh -0.04 1.54 2.28; Rh -0.02 3.12 -2.18; Rh 2.71 -1.54 -2.19; Rh -2.69 -1.58 -2.18; Rh 0.14 -3.13 2.24; Rh -2.78 1.44 2.24; Rh 2.64 1.69 2.24; Ta 0.00 0.00 4.48; Rh -2.65 -3.01 2.29; Rh -1.28 3.80 2.29; Rh 3.93 -0.79 2.29; Rh -1.35 -0.78 -4.35; Rh 0.00 1.56 -4.35; Rh 1.35 -0.78 -4.35; Rh 3.99 2.36 -0.07; Rh 0.05 -4.64 -0.07; Rh -4.04 2.27 -0.07; Rh -4.03 -2.32 0.04; Rh 4.02 -2.33 0.04; Rh 0.00 4.65 0.04; Rh -2.69 3.09 -2.22; Rh 2.67 3.11 -2.22; Rh 4.02 0.78 -2.22; Rh -1.33 -3.88 -2.22; Rh 1.36 -3.87 -2.22; Rh -4.03 0.75 -2.22; Rh 1.43 4.00 2.30; Rh -4.18 -0.76 2.30; Rh 2.75 -3.24 2.30; Rh -2.68 -4.62 -0.01; Rh 5.34 -0.01 -0.01; Rh -2.66 4.63 -0.02; Ta -2.87 -0.75 4.49; Ta 0.79 2.86 4.49; Ta 2.09 -2.12 4.49; Rh -2.69 1.58 -4.41; Rh -0.02 -3.12 -4.41; Rh 2.71 1.54 -4.41; Ta -2.06 2.22 4.48; Ta 2.95 0.67 4.48; Ta -0.89 -2.90 4.48; Rh -3.99 3.77 2.09; Rh 4.04 -3.88 -2.17; Rh 5.38 -1.56 -2.17; Rh -4.02 -0.78 -4.39; Rh 1.34 3.87 -4.39; Rh 2.69 -3.10 -4.39; Rh -1.34 3.90 -4.39; Rh -2.71 -3.11 -4.39; Rh 4.05 -0.79 -4.39; Rh -5.49 1.57 2.09; N -1.65 0.49 5.94; N 1.25 1.18 5.94; N 0.40 -1.68 5.94; Rh 0.00 0.00 -6.48; Rh -5.37 3.10 -2.24; Rh 5.38 -3.10 2.39; Ta -4.88 1.41 4.47; N -0.82 3.36 5.97; N -2.50 -2.40 5.97; Ta -1.25 5.07 4.52; N 3.32 -0.97 5.97; Ta -3.76 -3.62 4.52; Ta 5.02 -1.45 4.52; Rh -2.66 0.05 -6.56; Rh 1.29 -2.34 -6.56; Rh 1.38 2.28 -6.56; Rh -1.33 2.38 -6.55; Rh -1.40 -2.35 -6.55; Rh 2.74 -0.04 -6.55; Rh -5.36 1.55 -4.40; Rh -4.03 3.89 -4.40; Ta 0.00 0.00 7.36; N -3.71 2.65 5.94; N -4.52 -0.25 5.97; N 2.05 4.04 5.97; N 2.48 -3.80 5.97; Ta -4.15 4.37 4.47; Rh 5.38 -3.10 -4.40; Ta 0.83 2.86 7.37; Ta -2.89 -0.71 7.37; Ta -2.06 2.16 7.37; Ta 2.06 -2.15 7.37; Ta 2.90 0.71 7.37; Ta -0.83 -2.87 7.37; Rh -6.65 3.97 2.09; Rh 6.71 -3.88 -2.17; Rh 4.03 -2.34 -6.61; Rh -4.02 2.36 -6.60; Rh -0.03 -4.67 -6.60; Rh 4.06 2.30 -6.60; Rh 2.66 -4.63 -6.59; Rh 5.42 0.01 -6.59; N 5.38 -3.10 6.00; Rh -1.24 0.86 -8.68; Rh 1.37 0.64 -8.68; Rh -0.13 -1.51 -8.68; Rh -6.73 3.87 -4.40; N -1.65 0.48 8.80; N 1.25 1.19 8.80; N 0.41 -1.67 8.80; Ta -4.95 1.43 7.36; Ta -1.24 5.02 7.38; Ta -3.72 -3.59 7.38; Ta 4.97 -1.43 7.38; N -6.60 1.89 5.94; Ta -7.09 3.52 4.47; Rh 0.14 3.11 -8.82; Rh -2.76 -1.44 -8.82; Rh 2.63 -1.68 -8.82; N -0.83 3.34 8.81; N -2.48 -2.39 8.81; N 3.31 -0.96 8.81; Ta -4.14 4.30 7.36; N -5.81 4.77 5.94; Rh 6.72 -2.32 -6.61; Rh 5.39 -4.66 -6.61; Rh -3.89 0.90 -8.89; Rh 2.73 2.92 -8.89; Rh 1.17 -3.82 -8.89; Rh -2.62 3.23 -8.88; Rh 4.11 0.65 -8.88; Rh -1.49 -3.89 -8.88; N -4.54 -0.23 8.81; N -3.72 2.63 8.81; Ta 0.00 0.00 10.24; Rh 5.36 -1.60 -8.88; Rh 4.08 -3.87 -8.88; Ta 0.83 2.86 10.24; Ta -2.89 -0.71 10.24; Ta 2.06 -2.15 10.24; Ta -2.06 2.16 10.25; Ta 2.90 0.71 10.25; Ta -0.83 -2.87 10.25; N 5.38 -3.11 8.81; N -2.90 5.49 8.81; Ta -7.03 3.57 7.36; Rh -5.37 3.10 -8.95; N -6.61 1.90 8.81; Ta -1.72 0.42 -11.05; Ta 1.22 1.28 -11.05; Ta 0.50 -1.70 -11.05; Rh 8.06 -4.70 -6.59; Ta -1.24 5.02 10.24; Ta -4.95 1.43 10.25; N -5.79 4.77 8.81; Ta 3.32 -0.88 -11.06; Rh 6.69 -3.85 -8.88; N -1.65 0.49 11.67; N 1.25 1.18 11.67; N 0.40 -1.68 11.67; Ta -5.78 -1.43 10.24; Ta -4.14 4.30 10.25; Ta 2.51 -3.86 -11.06; Ta -3.77 2.58 -11.08; Ta 4.12 1.97 -11.08; Ta -0.35 -4.56 -11.08; N -0.82 3.36 11.64; N -2.50 -2.40 11.64; N 3.33 -0.97 11.64; N -4.52 -0.25 11.64; N -3.71 2.65 11.67; Ta 6.16 -0.25 -11.06; Ta 5.38 -3.11 -11.08; Ta -7.03 3.57 10.25; N -8.68 4.04 8.81; N 5.38 -3.11 11.62; N -2.90 5.51 11.64; Ta 4.48 -6.00 -11.06; N -6.59 1.89 11.67; N -5.81 4.76 11.67; Ta 8.33 -2.44 -11.06; Ta 7.46 -5.21 -11.06; Ta -9.10 5.72 10.24; N -8.70 4.04 11.64"}, "run_times": ["relaxations with the learned potential PET-MAD, which propose the guest's sites, 3 runs (108 to 187 atoms): 95 to 200 s each on 16 vCPUs (AMD EPYC).", "r²SCAN relaxation, 4 runs (108 to 109 atoms): 101 to 615 s each on 8 vCPUs (AMD EPYC, Intel Xeon).", "r²SCAN single point, with a search for lower electronic states, in the DFT code, 3 runs (108 to 187 atoms): 35 to 117 s each on one H200.", "r²SCAN single point, with a search for lower electronic states, in the DFT code, 8 runs (108 to 187 atoms): 342 to 6,192 s each on 16 vCPUs (AMD EPYC, Intel Xeon).", "PBEsol stresses of the perfect crystal, for its lattice, in the DFT code (1 atoms): 6 s on 16 vCPUs (AMD EPYC).", "PBEsol single point, with a search for lower electronic states, in the DFT code, 3 runs (108 to 187 atoms): 22 to 46 s each on one H200.", "PBEsol single point, with a search for lower electronic states, in the DFT code, 4 runs (108 to 188 atoms): 25 to 83 s each on one H100.", "RPBE stresses of the perfect crystal, for its lattice, in the DFT code (1 atoms): 5 s on 16 vCPUs (AMD EPYC).", "RPBE single point, with a search for lower electronic states, in the DFT code, 4 runs (108 to 187 atoms): 22 to 68 s each on one H200.", "r²SCAN relaxation, 2 runs (187 atoms): 17 to 68 s each on one H200.", "r²SCAN relaxation, 8 runs (187 atoms): 441 to 905 s each on 16 vCPUs (AMD EPYC, AMD EPYC 9755, Intel Xeon).", "RPBE single point, with a search for lower electronic states, in the DFT code, 3 runs (187 to 188 atoms): 53 to 81 s each on one H100.", "r²SCAN relaxation, 4 runs (187 to 188 atoms): 74 to 105 s each on one H100.", "r²SCAN single point, with a search for lower electronic states, in the DFT code, 2 runs (187 to 188 atoms): 122 to 178 s each on one H100."]}